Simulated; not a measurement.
{"formula": "Bi2Se3", "space_group": "R-3m", "property": "relaxed structure and ground state", "method": {"name": "BLYP", "program": "dft", "in_general": "The crystal is relaxed with density functional theory in a plane-wave PAW code, using BLYP, a GGA functional, with spin. DFT starts from a learned potential's guess (PET-MAD or PET-OMat) where that lies near the starting structure, and from the starting structure too where the guess goes far. A few collinear magnetic orders are tried wherever a moment survives, and the relaxation keeps the starting symmetry unless such an order lowers it. All this is at 0 K, for perfectly ordered crystals, without zero-point energy, spin–orbit coupling, a Hubbard U or long-range dispersion forces.", "caveats": ["Spin–orbit coupling, which is left out, may narrow or close this gap. In our tests on 266 insulators with bismuth, pooled over methods from PBE and r²SCAN to hybrids and G₀W₀, it took 0.45 eV off the gap in the median, and up to 1.7."]}, "caution": "Some of these results are doubtful; see the notes after them.", "structure": {"cell": {"a": 4.293, "c": 45.512}, "sites": [["Bi", "6c", 0, 0, 0.3772], ["Se", "3a", 0, 0, 0], ["Se", "6c", 0, 0, 0.2554]], "relaxed_in": "BLYP", "starting_structure": "a measured one from the Crystallography Open Database", "before_relaxation": {"space_group": "R-3m", "cell": {"a": 4.143, "c": 28.636}, "sites": [["Bi", "6c", 0, 0, 0.4008], ["Se", "3a", 0, 0, 0], ["Se", "6c", 0, 0, 0.2117]]}}, "values": {"volume_Å3_per_atom": 48.43, "density_g_per_cm3": 4.49, "formation_energy_eV_per_atom": -0.361, "band_gap_eV": 0.82, "least_direct_gap_eV": 1.23, "magnetic_order": "none"}, "measured": ["The calculation began from the structure of COD 9011965 (Nakajima, Journal of Physics and Chemistry of Solids, 1963, doi:10.1016/0022-3697(63)90207-5)."], "notes_on_the_results": {"notes": ["Relaxed Bi₂Se₃: space group R-3m, 5 atoms in the primitive cell, 48.43 Å³ per atom, 4.49 g/cm³", "Neighbours: Bi has 6 Se (3 at 2.92 and 3 at 3.18 Å) [BiSe₆ octahedron, angles 85 to 94°]. Se1 has 6 Bi at 3.18 Å. Se2 has 3 Bi at 2.92 Å.", "The strongest bonds, judged by their lengths, form layers.", "DFT ends in this structure from a learned potential's guess, which lay near the starting structure.", "Formation energy: −0.361 eV per atom, from rhombohedral Bi (space group R-3m) and trigonal Se (space group P3_121).", "Magnetism: no moments survive from a start with parallel spins.", "Band gap (BLYP): 0.82 eV, indirect, from a point near k = (0.18, 0.07, 1.44) to Γ. The least direct gap is 1.23 eV, at Γ. Spin–orbit coupling, which is left out, may narrow or close this gap. In our tests on 266 insulators with bismuth, pooled over methods from PBE and r²SCAN to hybrids and G₀W₀, it took 0.45 eV off the gap in the median, and up to 1.7. Here k is in the reciprocal axes of the conventional cell."], "on_the_method": {"caveats": ["Its layers, chains or molecules are all but unbound in this functional, so its volume probably depends on where the relaxation stopped."]}}, "run_times": {"this_calculation": ["BLYP single point (5 atoms, 100 k-points, spin-polarised): 11 s on 4 vCPUs (Intel Xeon).", "BLYP relaxation, unconverged (5 atoms, 121 k-points, 30 steps): 2.7 min on 4 vCPUs (Intel Xeon).", "BLYP relaxation, 2 runs (5 atoms): 6 s (100 k-points, 2 steps) and 21 s (196 k-points, 4 steps) on 4 vCPUs (Intel Xeon).", "BLYP single point with band energies, 2 runs (5 atoms, 98 k-points, cell with vacuum): 5 s (bands at 18 k-points) and 15 s (bands at 89 k-points) on 4 vCPUs (Intel Xeon).", "Together these used 15 vCPU-minutes."]}}